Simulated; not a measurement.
{"formula": "Na4SnO3", "space_group": "Cc", "property": "Seebeck coefficient against doping and temperature", "of": {"carriers": "holes"}, "method": {"name": "Boltzmann equation at a constant relaxation time, on r²SCAN's bands with spin–orbit coupling", "program": "The DFT code and BoltzTraP2 26.3.1", "known_error": "In our only tests with gaps over 1 eV in r²SCAN, on three oxides and TiCoSb, whose gaps reach 2.2 eV, it fell short of all 14 measured coefficients, typically by a third. Our checks add no k-points between the lines that a note describes, so a value can occasionally be off by several times what they show, above all where many bands cross near an edge, as in a supercell."}, "notes": ["Each mass is that of one parabolic band with as many holes and the same conductivity or Seebeck coefficient.", "The values without an axis are for grains of all orientations side by side. In so low a symmetry the axes are the conductivity's principal ones, which are found anew at each doping and temperature.", "While one sign of carrier conducts, the coefficient depends on how the relaxation time changes with energy, and not on its length. The second set of values has scattering in proportion to the density of states, which in doped crystals missed measurements by more, nearly always falling short, and sometimes had the wrong sign.", "The highest power factor is sought among the dopings of 10¹⁷ to 10²¹ per cm³ that give the coefficient the carriers' own sign, and leave the Fermi level within 0.5 eV of the gap.", "Doping only moves the Fermi level in the static crystal's bands, which is crude at 10²¹ per cm³. Phonon drag and polarons are left out, and whether the crystal can be so doped or so heated isn't calculated.", "The remaining notes are on the crystal's structure and ground state.", "The gap in r²SCAN is typically 20 to 30% too narrow, by our tests."], "structure": {"cell": {"a": 5.785, "b": 16.627, "c": 5.852, "beta": 110.08}, "sites": [["Na", "4a", 0, 0.0338, 0], ["Na", "4a", 0.017, 0.4565, 0.0328], ["Na", "4a", 0.0184, 0.2467, 0.0049], ["Na", "4a", 0.4681, 0.3591, 0.0601], ["Sn", "4a", 0.0209, 0.3574, 0.5039], ["O", "4a", 0.222, 0.3396, 0.283], ["O", "4a", 0.2541, 0.4343, 0.7408], ["O", "4a", 0.2773, 0.0623, 0.7907]], "relaxed_in": "r²SCAN", "starting_structure": "a calculated one from the Materials Project"}, "values": {"net_doping_per_cm3": [1e+18, 1e+19, 1e+20, 1e+21], "seebeck_coefficient_microvolt_per_K": {"300 K": [618, 420, 230, 83], "600 K": [708, 510, 314, 129], "900 K": [746, 548, 350, 154]}, "seebeck_coefficient_with_scattering_by_density_of_states_microvolt_per_K": {"300 K": [556, 359, 170, 32], "600 K": [647, 449, 254, 80], "900 K": [699, 500, 303, 117]}, "seebeck_coefficient_by_axis_microvolt_per_K": {"best conducting": {"300 K": [617, 419, 228, 76], "600 K": [701, 502, 306, 118], "900 K": [736, 538, 340, 143]}, "second": {"300 K": [624, 427, 238, 97], "600 K": [723, 525, 329, 145], "900 K": [760, 562, 364, 167]}, "third": {"300 K": [600, 403, 212, 65], "600 K": [688, 489, 293, 112], "900 K": [736, 537, 340, 151]}}, "conductivity_over_relaxation_time_1e18_per_ohm_m_s": {"300 K": [0.012, 0.12, 1.2, 9.7], "600 K": [0.0097, 0.097, 0.95, 8.0], "900 K": [0.0076, 0.075, 0.74, 6.4]}, "conductivity_over_relaxation_time_by_axis_1e18_per_ohm_m_s": {"best conducting": {"300 K": [0.021, 0.21, 2.0, 16], "600 K": [0.016, 0.16, 1.5, 12], "900 K": [0.012, 0.12, 1.1, 9.6]}, "second": {"300 K": [0.013, 0.13, 1.3, 11], "600 K": [0.011, 0.11, 1.1, 10], "900 K": [0.0094, 0.093, 0.93, 8.4]}, "third": {"300 K": [0.0034, 0.033, 0.32, 2.0], "600 K": [0.0022, 0.022, 0.21, 1.6], "900 K": [0.0016, 0.016, 0.16, 1.3]}}, "fermi_level_below_the_valence_band_top_eV": {"300 K": [-0.12, -0.06, 0.01, 0.11], "600 K": [-0.31, -0.19, -0.06, 0.09], "900 K": [-0.51, -0.34, -0.15, 0.05]}, "conductivity_mass_in_electron_masses": {"300 K": [2.3, 2.3, 2.3, 2.9], "600 K": [2.9, 2.9, 3.0, 3.5], "900 K": [3.7, 3.7, 3.8, 4.4]}, "seebeck_mass_in_electron_masses": {"300 K": [2.6, 2.6, 2.7, 2.9], "600 K": [2.6, 2.6, 2.6, 2.5], "900 K": [2.4, 2.4, 2.3, 2.1]}, "highest_power_factor_over_relaxation_time_1e10_W_per_m_K2_s": {"300 K": 7.9, "600 K": 15, "900 K": 16}, "doping_at_that_power_factor_per_cm3": {"300 K": 4e+20, "600 K": 5e+20, "900 K": 7e+20}, "seebeck_coefficient_at_that_power_factor_microvolt_per_K": {"300 K": 138, "600 K": 176, "900 K": 190}, "gap_of_these_bands_eV": 2.13}, "ground_state": {"method": "r²SCAN", "program": "dft", "energy_above_hull_meV_per_atom": 0, "magnetic_order": "none"}, "notes_on_the_results": {"notes": ["The bands have a gap of 2.13 eV, against a gap of 2.13 eV without spin–orbit coupling.", "Within 0.3 eV of their top, the valence bands have maxima at Γ (one valley).", "The sums count the calculated bands' states within 1.2 eV of the band edges, with BoltzTraP2's limit on the Fermi function's argument (fd._FD_XMAX) set to 60. For the second set, our script finds the mean squared velocity at each energy in bins of 0.005 meV, on up to eight randomly shifted k-meshes.", "BoltzTraP2 interpolated the bands from 592 k-points that symmetry leaves distinct, and misses further points near the edges by about 1 meV. The crystal's lattice planes lie up to 8.3 Å apart, so each k-point near a band edge was put on a line of 12 across the zone, at right angles to those planes. As a check, the sums were repeated with lines of half as many, and with a Fourier series that is smoother from one line to the next, each time with other random shifts. That changes the given tables of Seebeck coefficients and conductivities by 1% or less, with a coefficient's size taken as at least 86 μV/K and at most 500."]}, "run_times": {"this_property": ["r²SCAN+SOC single point with band energies, 2 runs (16 atoms, 40 k-points): 29 s (bands at 56 k-points) and 74 s (bands at 179 k-points) on 16 vCPUs (AMD EPYC).", "r²SCAN+SOC single point with band energies, 2 runs (16 atoms, 40 k-points): 1.7 min (bands at 201 k-points) and 2.1 min (bands at 202 k-points) on 16 vCPUs (Intel Xeon).", "BoltzTraP2, band interpolation and Boltzmann transport, 3 runs (16 atoms, 12 bands): from 17 s (304 irreducible k-points) to 23 s (592 irreducible k-points) on 4 vCPUs (AMD EPYC), summing to 61 s.", "BoltzTraP2, band interpolation and search for valleys (16 atoms, 12 bands, 195 irreducible k-points): 2 s on 4 vCPUs (Intel Xeon).", "Together these used 93 vCPU-minutes."]}}